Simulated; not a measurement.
{"title": "Co-reactant's ligand exchange, on hydroxylated rutile SnO₂(110), with 4.7 terminal OH and 4.7 bridging OH per nm²: first InEt₃ binds at O–H and loses Et as C₂H₆; and in this step H₂O replaces the grafted group's Et with OH, releasing C₂H₆", "sort": "co-reactant's ligand exchange", "process": "Steps of this sort occur in a co-reactant's half-cycle of atomic layer deposition. These molecules and this surface are one of many combinations that were calculated for comparison, and need not be a working process.", "equation": "O–InEt₂* + H₂O → O–InEt(OH)* + C₂H₆", "notation": "A star marks what is bound to the surface. The atoms before a grafted atom count the surface's hydrogens that its ligands have taken, and it may be bonded to more. Et is ethyl.", "surface": "hydroxylated rutile SnO₂(110), with 4.7 terminal OH and 4.7 bridging OH per nm², carrying the product of O–H* + InEt₃ → O–InEt₂* + C₂H₆. Its In atom is bonded to one O and one OH of the face's own", "molecules": ["InEt₃, triethylindium", "H₂O, water", "C₂H₆, ethane"], "series": [{"series": "on several surfaces: first InEt₃ binds at X–H and loses Et as C₂H₆; and in this step H₂O replaces the grafted group's Et with OH, releasing C₂H₆", "what_changes": "the surface", "here": "hydroxylated rutile SnO₂(110), with 4.7 terminal OH and 4.7 bridging OH per nm²"}, {"series": "on hydroxylated rutile SnO₂(110), with 4.7 terminal OH and 4.7 bridging OH per nm²: first MEt₃ binds at O–H and loses Et as C₂H₆; and in this step H₂O replaces the grafted group's Et with OH, releasing C₂H₆", "what_changes": "the central atom M", "here": "In"}, {"series": "on hydroxylated rutile SnO₂(110), with 4.7 terminal OH and 4.7 bridging OH per nm²: first InL₃ binds at O–H and loses L as HL; and in this step H₂O replaces the grafted group's L with OH, releasing HL", "what_changes": "the ligand L", "here": "Et"}], "method": {"slab": "The slab was cut from the bulk crystal, with 4 trilayers, of which the lowest 2 are held. Water was split on it, at places that were sought with the learned potential PET-MAD and ranked in r²SCAN+rVV10. Its back has the same ending, which is held too. The cell has r²SCAN+rVV10's own lattice constants. Binding on this face changes with the number of layers. On the bare slab, split water is bound about 0.1 eV (6%) more weakly than with five or six. For this record DFT relaxed all but the 90 held atoms of the slab's 194 (InSn₄₈C₄H₃₃O₁₀₈), in a periodic cell of 11.71 by 11.71 Å at 70° (1.29 nm²) that is 32.5 Å high.", "dft": "Plane-wave PAW DFT in our DFT code, with a cutoff of 540 eV (around which the plane waves fade out), the Γ point alone, Gaussian smearing of 0.01 eV and a dipole correction. Each gas is one molecule in a box, at the same cutoff. Structures were converged on r²SCAN+rVV10's own forces, to 0.03 eV/Å unless a doubt says otherwise, by our optimiser, in which a learned potential only chooses the next point. Each energy is then a single point with a search for lower electronic states, magnetic ones included. The values in HSE06-D3(BJ), rev-vdW-DF2 and RPBE are such single points on r²SCAN+rVV10's structures, and not those methods' own minima or saddles. RPBE has no dispersion term, so can put a state that dispersion binds, as it does a large adsorbed molecule, far too high.", "search": "Paths were searched with the potential PET-MAD (PET-MAD-S 1.6, learned from r²SCAN without spin), with D3(BJ) added. From 8 choices of reacting atoms it relaxed 221 poses with the bonds half made, tried to climb from 35 of them to saddles, and drove the bonds from 20 other starts, and found 29 paths, repeats included. The choices were of these sorts: at the grafted In, with the molecule's hydrogen going straight to the Et; at the grafted In, with the molecule's proton passed on by an OH bonded to two Sn; at the grafted In, with the molecule's proton passed on by an OH bonded to one Sn; at the grafted In, with the molecule's proton passed on by an OH bonded to one In and one Sn. A second learned potential made 171 further searches for saddles and relaxed 200 poses of the adsorbed gas. The path that is given began as the second potential's proposal. 6 of the lowest paths were then tried in DFT. The record gives one that runs downhill from the gas if there is one, and otherwise the lowest, preferring those without side reactions. Each saddle has a negative curvature in DFT, and was followed down on both sides. A lower path, or another reaction altogether, may exist. Any barrier between the gas and the path's start wasn't searched for in DFT.", "zero_point_terms": "They are harmonic, from the vibrations of 15 atoms at and around the reacting bonds, with all the others held. Each is for r²SCAN+rVV10's own states, and needn't suit a method whose value is between others. None is given for a value whose free molecule isn't wholly among those atoms.", "warnings": "The optimiser's points go through the program's interface for dynamics, which can warn of a trajectory's energy whenever the search jumps to an unrelated structure. A real change of electronic state at a given structure shows against its single point, and is then listed as a doubt."}, "known_errors": ["This sort of step missed our check against measurements. Against 4 measured apparent activation energies, of silanes with silica's OH and of water with Al–CH₃, with zero-point terms added, r²SCAN+rVV10 was off by 0.27 eV on average (31% of their mean size), and too low in 2. On the same structures the error was 0.26 eV (30%) in HSE06-D3(BJ), 0.28 eV (33%) in rev-vdW-DF2, 0.48 eV (56%) in RPBE. Of 5 differences over 0.3 eV between those cases, r²SCAN+rVV10 had the right sign in 3, and was off by 0.45 eV (55%) on average. One reference was measured in supercritical CO₂, and one is our slope through two measured rates. No barrier of a metal precursor, or on a nitride, was checked. As a rough test of energies, one molecule's ligand exchanges in r²SCAN+rVV10 released this share of a whole cycle's measured heat, which includes the film's condensation: 72% for Al₂O₃.", "In 97 random steps of this kind, searched with one potential, a second search with twice the tries found a path more than 0.1 eV lower, or one with no barrier, in 16, where barriers averaged 0.9 eV. Three slower ones hadn't ended, and neither search can find a mechanism that wasn't among its routes.", "On our structures, mostly of non-metals, VASP's single points repeated 133 of r²SCAN+rVV10's barriers to 0.008 eV on average (1% of their mean size), and 159 reaction energies to 0.012 eV (1%). A finer k-mesh moved such values by under 0.01 eV on average (under 1%), and by 0.17 eV at most.", "Energies are electronic ones, extrapolated to no smearing, with no zero-point, thermal or entropy terms and no spin–orbit coupling. They hold for this slab and coverage, and the slab's size wasn't varied for this case."], "doubts": ["Some of these results are doubtful; see the notes after them."], "reacting_bonds": {"site_and_mechanism": "at the grafted In, with the molecule's proton passed on by an OH bonded to two Sn", "bonds_to_form": ["In180–O195", "H196–O157", "H163–C182"], "bonds_to_break": ["O195–H196", "O157–H163", "In180–C182"]}, "outcome": "Two saddles were found on the path.", "values": [{"quantity": "barrier", "definition": "The energy of saddle 1 less that of the adsorbed complex. It's the path's largest rise from a minimum to a later saddle. The path itself starts 0.45 eV above the latter, and no barrier between those two was calculated.", "eV": {"r²SCAN+rVV10": 0.93, "HSE06-D3(BJ)": 1.07, "rev-vdW-DF2": 0.99, "RPBE": 1.13}, "agreement": "The slab's 3 methods with dispersion span 0.14 eV, or 15% of r²SCAN+rVV10's value.", "zero_point_term_to_add_eV": {"r²SCAN+rVV10": -0.15}}, {"quantity": "saddle's energy from the gas", "definition": "The energy of saddle 1 less that of the reactants apart. It's negative where the saddle lies below the gas's level.", "eV": {"r²SCAN+rVV10": 0.13, "HSE06-D3(BJ)": 0.31, "rev-vdW-DF2": 0.25, "RPBE": 0.74}, "agreement": "The slab's 3 methods with dispersion agree on the sign, and span 0.18 eV, or 138% of r²SCAN+rVV10's value. RPBE, without dispersion, has the same sign as r²SCAN+rVV10.", "zero_point_term_to_add_eV": {"r²SCAN+rVV10": -0.04}}, {"quantity": "reverse barrier", "definition": "The energy of saddle 1 less that of intermediate 1. It's the largest such rise on the way back from the path's end.", "eV": {"r²SCAN+rVV10": 1.78, "HSE06-D3(BJ)": 1.83, "rev-vdW-DF2": 1.74, "RPBE": 1.92}, "agreement": "The slab's 3 methods with dispersion span 0.09 eV, or 5% of r²SCAN+rVV10's value.", "zero_point_term_to_add_eV": {"r²SCAN+rVV10": -0.14}}, {"quantity": "adsorption energy", "definition": "The energy of the adsorbed complex less that of the reactants apart. It's negative where the gas binds. The value includes a change of the surface's own, in which O171–In180 parted. Only places near the reacting sites were searched.", "eV": {"r²SCAN+rVV10": -0.79, "HSE06-D3(BJ)": -0.76, "rev-vdW-DF2": -0.74, "RPBE": -0.38}, "agreement": "The slab's 3 methods with dispersion agree on the sign, and span 0.05 eV, or 6% of r²SCAN+rVV10's value. RPBE, without dispersion, has the same sign as r²SCAN+rVV10.", "zero_point_term_to_add_eV": {"r²SCAN+rVV10": 0.11}}, {"quantity": "reaction energy", "definition": "The energy of the products apart less that of the reactants apart. It's negative where the step releases energy. The surface after was relaxed from this path's end, and may not be in its lowest form.", "eV": {"r²SCAN+rVV10": -1.09, "HSE06-D3(BJ)": -0.97, "rev-vdW-DF2": -0.98, "RPBE": -1.12}, "agreement": "The slab's 3 methods with dispersion agree on the sign, and span 0.12 eV, or 11% of r²SCAN+rVV10's value. RPBE, without dispersion, has the same sign as r²SCAN+rVV10."}, {"quantity": "reaction energy before anything leaves", "definition": "The energy of the path's end less that of the reactants apart.", "eV": {"r²SCAN+rVV10": -1.39, "HSE06-D3(BJ)": -1.26, "rev-vdW-DF2": -1.2, "RPBE": -0.9}, "agreement": "The slab's 3 methods with dispersion agree on the sign, and span 0.19 eV, or 14% of r²SCAN+rVV10's value. RPBE, without dispersion, has the same sign as r²SCAN+rVV10.", "zero_point_term_to_add_eV": {"r²SCAN+rVV10": 0.09}}, {"quantity": "desorption energy of what leaves", "definition": "The energy of the products apart less that of the path's end. It includes the surface's relaxation afterwards, and no barrier to it was searched for.", "eV": {"r²SCAN+rVV10": 0.29, "HSE06-D3(BJ)": 0.28, "rev-vdW-DF2": 0.22, "RPBE": -0.22}, "agreement": "The slab's 3 methods with dispersion agree on the sign, and span 0.07 eV, or 24% of r²SCAN+rVV10's value. RPBE, without dispersion, has the opposite sign to r²SCAN+rVV10."}], "rate_constants": {"about": "log₁₀ of rates in s⁻¹ over one saddle at one site, by harmonic transition-state theory. Each takes its method's energies, and r²SCAN+rVV10's quantum vibrations of the atoms that the zero-point terms cover, with those under 50 cm⁻¹ raised to that. The spread is that of the methods with dispersion. It isn't the whole error, since tunnelling, other paths, anharmonic motion and the other atoms' entropy are left out. None is given where a barrier is too low for the theory, or from a molecule that the method binds by under 3kT. They haven't been checked against measurements, and aren't rates of growth or etching.", "tables": [{"of": "From the gas over saddle 1. It's for a free site and an ideal gas at 1 Torr, and holds while adsorbed molecules mostly desorb again. None is given where they would mostly fill the site.", "rates": [{"celsius": 100, "log10_per_second": {"r²SCAN+rVV10": 1.0, "HSE06-D3(BJ)": -1.4, "rev-vdW-DF2": -0.6, "RPBE": -7.2}, "spread_in_decades": 2.4}, {"celsius": 200, "log10_per_second": {"r²SCAN+rVV10": 1.2, "HSE06-D3(BJ)": -0.7, "rev-vdW-DF2": -0.1, "RPBE": -5.3}, "spread_in_decades": 1.9}, {"celsius": 300, "log10_per_second": {"r²SCAN+rVV10": 1.4, "HSE06-D3(BJ)": -0.2, "rev-vdW-DF2": 0.3, "RPBE": -4.0}, "spread_in_decades": 1.6}, {"celsius": 400, "log10_per_second": {"r²SCAN+rVV10": 1.5, "HSE06-D3(BJ)": 0.2, "rev-vdW-DF2": 0.6, "RPBE": -3.1}, "spread_in_decades": 1.3}]}, {"of": "From the adsorbed complex over saddle 1. The molecule can desorb instead, so this doesn't rank gases by how readily they react.", "rates": [{"celsius": 100, "log10_per_second": {"r²SCAN+rVV10": 2.3, "HSE06-D3(BJ)": 0.3, "rev-vdW-DF2": 1.4, "RPBE": -0.4}, "spread_in_decades": 2.0}, {"celsius": 200, "log10_per_second": {"r²SCAN+rVV10": 4.6, "HSE06-D3(BJ)": 3.0, "rev-vdW-DF2": 3.9, "RPBE": 2.4}, "spread_in_decades": 1.6}, {"celsius": 300, "log10_per_second": {"r²SCAN+rVV10": 6.1, "HSE06-D3(BJ)": 4.8, "rev-vdW-DF2": 5.5, "RPBE": 4.3}, "spread_in_decades": 1.3}, {"celsius": 400, "log10_per_second": {"r²SCAN+rVV10": 7.1, "HSE06-D3(BJ)": 6.0, "rev-vdW-DF2": 6.6, "RPBE": 5.6}, "spread_in_decades": 1.1}]}, {"of": "Backwards from intermediate 1 over saddle 1. The molecule can desorb instead, so this doesn't rank gases by how readily they react.", "rates": [{"celsius": 100, "log10_per_second": {"r²SCAN+rVV10": -9.5, "HSE06-D3(BJ)": -10.2, "rev-vdW-DF2": -9.0, "RPBE": null}, "spread_in_decades": 1.2}, {"celsius": 200, "log10_per_second": {"r²SCAN+rVV10": -4.7, "HSE06-D3(BJ)": -5.2, "rev-vdW-DF2": -4.4, "RPBE": null}, "spread_in_decades": 0.8}, {"celsius": 300, "log10_per_second": {"r²SCAN+rVV10": -1.6, "HSE06-D3(BJ)": -2.0, "rev-vdW-DF2": -1.3, "RPBE": null}, "spread_in_decades": 0.7}, {"celsius": 400, "log10_per_second": {"r²SCAN+rVV10": 0.6, "HSE06-D3(BJ)": 0.2, "rev-vdW-DF2": 0.9, "RPBE": null}, "spread_in_decades": 0.7}]}]}, "notes": ["Where two minima follow each other on the path, the saddle between them wasn't located. They can differ in conformation or in bonding."], "states": {"about": "All of these are r²SCAN+rVV10's, unless a key names another method. An atom's number is its place in the cell, and a bonded neighbour is any atom within about 1.3 times the sum of the covalent radii, which at a saddle can be a mere contact. Energies count from the surface before the step, with any arriving gas far away. An imaginary wavenumber is from DFT's curvature along a direction that the optimiser's model gave, so its size is a lower limit. Stiff vibrations are the harmonic ones above 1300 cm⁻¹, of the atoms around the reacting bonds alone. A slab's gap and edges are those of the whole thin slab at its k-points, surface states and underside included, so they aren't the material's own. Where a molecule has no bound empty level, its LUMO is a state of its box. The dipole is the whole cell's, and is positive where its positive end is on top.", "in_order": [{"state": "the surface before the step", "is": "a minimum", "lengths_Å": {"H163–C182": 2.78, "O157–H163": 0.99, "In180–C182": 2.18}, "stiff_vibrations_per_cm": [1469, 3031, 3110, 3257], "bonded_neighbours_Å": {"O157": "H163 0.99, Sn146 2.10, Sn145 2.12", "H163": "O157 0.99", "In180": "O160 2.17, O171 2.26, C189 2.17, C182 2.18", "C182": "H187 1.09, H186 1.09, C181 1.53, In180 2.18"}, "bader_charges_e": {"O157": -1.27, "H163": 0.63, "In180": 1.42, "C182": -0.32}, "gap_eV": {"r²SCAN+rVV10": 0.84, "HSE06-D3(BJ)": 1.54}, "band_edges_from_the_vacuum_eV": {"r²SCAN+rVV10": {"highest_filled": -5.75, "lowest_empty": -4.91}, "HSE06-D3(BJ)": {"highest_filled": -6.26, "lowest_empty": -4.72}}, "dipole_e_Å": 0.19}, {"state": "the arriving gas", "is": "a molecule of H₂O", "lengths_Å": {"O195–H196": 0.96}, "stiff_vibrations_per_cm": [1642, 3811, 3913], "bonded_neighbours_Å": {"O195": "H196 0.96, H197 0.96", "H196": "O195 0.96"}, "bader_charges_e": {"O195": -1.13, "H196": 0.57}, "homo_lumo_gap_eV": {"r²SCAN+rVV10": 7.22, "HSE06-D3(BJ)": 7.97}}, {"state": "the adsorbed complex", "is": "a minimum off the path, the lowest that was found with the gas whole, which may lie at another site", "energy_eV": -0.79, "lengths_Å": {"O195–H196": 0.98, "O195–In180": 2.24, "H197–O171": 1.55}, "stiff_vibrations_per_cm": [1454, 1692, 2894, 3030, 3072, 3077, 3477], "bonded_neighbours_Å": {"O171": "H168 0.97, Sn140 2.04", "In180": "C189 2.16, C182 2.16, O160 2.20, O195 2.24", "O195": "H196 0.98, H197 1.01, In180 2.24", "H196": "O195 0.98", "H197": "O195 1.01"}, "bader_charges_e": {"O171": -1.23, "In180": 1.42, "O195": -1.27, "H196": 0.63, "H197": 0.65, "sum over the atoms from the gas": 0.01}, "gap_eV": {"r²SCAN+rVV10": 0.92, "HSE06-D3(BJ)": 1.64}, "dipole_e_Å": 0.15, "other_bonds_since_the_reactants": "O171–In180 parted"}, {"state": "the path's start", "is": "a minimum", "energy_eV": -0.34, "lengths_Å": {"In180–O195": 2.48, "H196–O157": 3.97, "H163–C182": 2.29, "O195–H196": 0.98, "O157–H163": 0.97, "In180–C182": 2.19}}, {"state": "saddle 1", "is": "a saddle", "energy_eV": 0.13, "lengths_Å": {"In180–O195": 2.3, "H196–O157": 3.65, "H163–C182": 1.42, "O195–H196": 1.01, "O157–H163": 1.22, "In180–C182": 2.42}, "angles_deg": {"H196–O195–In180": 104, "C182–In180–O195": 78, "O195–H196–O157": 114, "H163–O157–H196": 46, "O157–H163–C182": 159, "In180–C182–H163": 77}, "imaginary_wavenumber_per_cm": 1135, "stiff_vibrations_per_cm": [1370, 1526, 1684, 2838, 2980, 3019, 3747], "bonded_neighbours_Å": {"O157": "H163 1.22, Sn145 2.04, Sn146 2.05", "H163": "O157 1.22", "In180": "O160 2.16, O171 2.25, O195 2.30, C189 2.17, C182 2.42", "C182": "H187 1.10, H186 1.10, C181 1.53, In180 2.42", "O195": "H197 0.97, H196 1.01, In180 2.30", "H196": "O195 1.01"}, "bader_charges_e": {"O157": -1.27, "H163": 0.47, "In180": 1.61, "C182": -0.4, "O195": -1.22, "H196": 0.65}, "gap_eV": {"r²SCAN+rVV10": 1.43, "HSE06-D3(BJ)": 2.14}, "dipole_e_Å": 0.33}, {"state": "intermediate 1", "is": "a minimum", "energy_eV": -1.64, "lengths_Å": {"In180–O195": 2.12, "H196–O157": 2.81, "H163–C182": 1.09, "O195–H196": 1.02, "O157–H163": 2.73, "In180–C182": 3.72}, "bonded_neighbours_Å": {"O157": "Sn146 2.01, Sn145 2.02", "H163": "C182 1.09", "In180": "O160 2.09, O195 2.12, O171 2.14, C189 2.15", "C182": "H187 1.09, H163 1.09, H186 1.09, C181 1.52", "O195": "H196 1.02, H197 1.03, In180 2.12", "H196": "O195 1.02"}, "bader_charges_e": {"O157": -1.28, "H163": 0.0, "In180": 1.64, "C182": 0.05, "O195": -1.27, "H196": 0.65}, "gap_eV": {"r²SCAN+rVV10": 2.24, "HSE06-D3(BJ)": 3.12}, "dipole_e_Å": 0.44}, {"state": "intermediate 2", "is": "a minimum", "energy_eV": -1.15, "lengths_Å": {"In180–O195": 2.15, "H196–O157": 1.36, "H163–C182": 1.09, "O195–H196": 1.1, "O157–H163": 3.6, "In180–C182": 3.96}}, {"state": "saddle 2", "is": "a saddle", "energy_eV": -1.15, "lengths_Å": {"In180–O195": 2.13, "H196–O157": 1.28, "H163–C182": 1.09, "O195–H196": 1.15, "O157–H163": 3.6, "In180–C182": 3.94}, "angles_deg": {"H196–O195–In180": 115, "C182–In180–O195": 56, "O195–H196–O157": 167, "H163–O157–H196": 61, "O157–H163–C182": 112, "In180–C182–H163": 52}, "imaginary_wavenumber_per_cm": 79, "bonded_neighbours_Å": {"O157": "Sn146 2.04, Sn145 2.04", "H163": "C182 1.09", "In180": "O160 2.08, O195 2.13, O171 2.14, C189 2.16", "C182": "H187 1.09, H163 1.09, H186 1.10, C181 1.52", "O195": "H197 0.96, H196 1.15, In180 2.13", "H196": "O195 1.15"}, "bader_charges_e": {"O157": -1.29, "H163": 0.01, "In180": 1.64, "C182": 0.02, "O195": -1.21, "H196": 0.65}, "gap_eV": {"r²SCAN+rVV10": 2.18, "HSE06-D3(BJ)": 3.17}, "dipole_e_Å": 0.61}, {"state": "the path's end", "is": "a minimum", "energy_eV": -1.39, "lengths_Å": {"In180–O195": 2.07, "H196–O157": 1.01, "H163–C182": 1.09, "O195–H196": 1.62, "O157–H163": 3.39, "In180–C182": 3.72}, "stiff_vibrations_per_cm": [1391, 1494, 1505, 2957, 3003, 3061, 3080, 3840], "bonded_neighbours_Å": {"O157": "H196 1.01, Sn145 2.08, Sn146 2.09", "H163": "C182 1.09", "In180": "O195 2.07, O160 2.10, O171 2.15, C189 2.16", "C182": "H187 1.09, H163 1.09, H186 1.09, C181 1.52", "O195": "H197 0.96, In180 2.07", "H196": "O157 1.01"}, "bader_charges_e": {"O157": -1.31, "H163": 0.0, "In180": 1.63, "C182": 0.03, "O195": -1.23, "H196": 0.66}, "gap_eV": {"r²SCAN+rVV10": 1.98, "HSE06-D3(BJ)": 2.93}, "dipole_e_Å": 0.48}, {"state": "the surface after the step", "is": "a minimum", "lengths_Å": {"In180–O195": 2.07, "H196–O157": 1.0, "O195–H196": 1.63}, "stiff_vibrations_per_cm": [3003, 3846], "bonded_neighbours_Å": {"O157": "H196 1.00, Sn145 2.08, Sn146 2.08", "In180": "O195 2.07, O160 2.10, O171 2.14, C189 2.15", "O195": "H197 0.96, In180 2.07", "H196": "O157 1.00"}, "bader_charges_e": {"O157": -1.31, "In180": 1.63, "O195": -1.24, "H196": 0.66}, "gap_eV": {"r²SCAN+rVV10": 2.0, "HSE06-D3(BJ)": 2.94}, "band_edges_from_the_vacuum_eV": {"r²SCAN+rVV10": {"highest_filled": -6.5, "lowest_empty": -4.5}, "HSE06-D3(BJ)": {"highest_filled": -7.23, "lowest_empty": -4.29}}, "dipole_e_Å": 0.49}, {"state": "the leaving gas", "is": "a molecule of C₂H₆", "lengths_Å": {"H163–C182": 1.09}, "stiff_vibrations_per_cm": [1406, 1502, 1504, 3036, 3093, 3095], "bonded_neighbours_Å": {"H163": "C182 1.09", "C182": "H187 1.09, H186 1.09, H163 1.09, C181 1.52"}, "bader_charges_e": {"H163": -0.02, "C182": 0.06}, "homo_lumo_gap_eV": {"r²SCAN+rVV10": 8.37, "HSE06-D3(BJ)": 8.77}}]}, "structures": {"about": "Positions in Å of the reacting groups and the atoms that hold them, with the vacuum along +z. The slab is periodic in its plane, so two bonded atoms may be printed a cell apart. The minima and saddles are r²SCAN+rVV10's.", "the path's start": "Sn145 3.86 2.77 18.48; Sn146 6.53 4.62 18.41; O157 5.24 3.71 19.76; O160 2.66 1.79 19.79; H163 5.51 3.25 20.57; O171 4.15 -0.78 20.55; In180 3.48 1.04 21.78; C181 3.55 4.12 22.37; C182 4.41 2.87 22.54; H183 4.04 5.01 22.77; H184 2.60 4.01 22.89; H185 3.32 4.31 21.32; H186 4.49 2.60 23.60; H187 5.46 3.02 22.25; C189 1.76 0.18 22.78; O195 5.62 0.10 22.62; H196 6.19 0.53 21.94; H197 5.52 -0.79 22.26", "saddle 1": "Sn145 3.89 2.81 18.45; Sn146 6.49 4.59 18.50; O157 5.23 3.59 19.77; O160 2.68 1.82 19.77; H163 4.99 3.18 20.89; O171 4.15 -0.77 20.54; In180 3.65 1.16 21.59; C181 3.94 4.50 22.39; C182 4.74 3.20 22.29; H183 4.03 4.96 23.38; H184 2.87 4.33 22.20; H185 4.28 5.22 21.65; H186 4.56 2.59 23.18; H187 5.82 3.38 22.38; C189 1.99 0.70 22.90; O195 5.65 0.39 22.41; H196 6.33 0.71 21.72; H197 5.56 -0.54 22.18", "saddle 2": "Sn145 3.90 2.81 18.46; Sn146 6.49 4.59 18.50; O157 5.23 3.63 19.77; O160 2.62 1.83 19.77; H163 2.42 4.15 21.97; O171 4.28 -0.76 20.59; In180 3.35 0.93 21.50; C181 1.65 5.44 23.54; C182 2.74 4.55 22.94; H183 1.95 5.84 24.51; H184 0.72 4.88 23.68; H185 1.42 6.28 22.89; H186 2.96 3.71 23.61; H187 3.66 5.12 22.78; C189 1.94 0.57 23.09; O195 4.88 2.38 21.80; H196 5.17 2.97 20.87; H197 4.56 3.05 22.42", "the path's end": "Sn145 3.88 2.79 18.46; Sn146 6.52 4.60 18.45; O157 5.20 3.71 19.78; O160 2.62 1.82 19.77; H163 2.51 4.05 21.82; O171 4.22 -0.80 20.58; In180 3.30 0.90 21.53; C181 1.97 5.33 23.49; C182 2.92 4.39 22.78; H183 2.37 5.65 24.45; H184 1.00 4.86 23.67; H185 1.78 6.23 22.90; H186 3.12 3.50 23.39; H187 3.89 4.86 22.57; C189 1.74 0.51 22.96; O195 5.04 2.01 21.73; H196 5.33 3.14 20.60; H197 5.16 2.38 22.61"}, "notes_on_the_results": {"doubts": ["The path's start lies 0.45 eV above the adsorbed complex. No path up to it was converged, so a higher saddle may lie there. Or a much easier way may start from that complex.", "Intermediate 2 lies 0.49 eV above intermediate 1. No path up to it was converged, so a higher saddle may lie there."]}, "run_times": ["search for the lowest product with the learned potential PET-MAD and D3(BJ), 2 runs (197 to 202 atoms): 867 to 1,091 s each on 16 vCPUs (AMD EPYC).", "first guesses at the step's saddles with the learned potential PET-MAD and D3(BJ), 2 runs (197 to 202 atoms): 869 to 1,169 s each on 16 vCPUs (AMD EPYC).", "relaxations with a learned potential, and not DFT, 3 runs (189 to 197 atoms): 54 to 76 s each on one shared H100.", "checks of the proposed structures with the learned potential PET-MAD and D3(BJ), 3 runs (197 to 202 atoms): 98 to 414 s each on 8 vCPUs (AMD EPYC, Intel Xeon).", "r²SCAN+rVV10 relaxation in our DFT code, with the learned potential PET-MAD choosing the steps, 17 runs (180 to 197 atoms): 50 to 376 s each on 16 vCPUs (AMD EPYC, Intel Xeon).", "r²SCAN+rVV10 single point in our DFT code, with a search for lower electronic states, 23 runs (180 to 197 atoms): 71 to 344 s each on 16 vCPUs (AMD EPYC, AMD EPYC 9755, Intel Xeon, Intel Xeon 6975P-C).", "r²SCAN+rVV10 relaxation of a molecule in our DFT code, with the learned potential PET-MAD choosing the steps, 4 runs (3 to 22 atoms): 12 to 57 s each on 8 vCPUs (AMD EPYC).", "r²SCAN+rVV10 single point of a molecule in our DFT code, with a search for lower electronic states, 4 runs (3 to 22 atoms): 15 to 46 s each on 8 vCPUs (AMD EPYC, Intel Xeon).", "search for the step's paths with the learned potential PET-MAD and D3(BJ) (197 atoms): 14,213 s on 16 vCPUs (AMD EPYC).", "searches for saddles and their ends with a learned potential, and not DFT, 3 runs (197 atoms): 39 to 322 s each on one shared H100.", "turning groups about their bonds, with no energies: 3 s on 4 vCPUs (AMD EPYC).", "r²SCAN+rVV10 search for saddles and their ends in our DFT code, with the learned potential PET-MAD choosing the steps (197 atoms): 4,661 s on 16 vCPUs (Intel Xeon).", "rev-vdW-DF2 single point of a molecule in our DFT code, with a search for lower electronic states, 2 runs (3 to 8 atoms): 11 to 37 s each on 8 vCPUs (AMD EPYC, Intel Xeon).", "RPBE single point of a molecule in our DFT code, with a search for lower electronic states, 2 runs (3 to 8 atoms): 6 to 19 s each on 8 vCPUs (AMD EPYC, Intel Xeon).", "HSE06-D3(BJ) single point of a molecule in our DFT code, with a search for lower electronic states, 2 runs (3 to 8 atoms): 12 to 38 s each on 8 vCPUs (AMD EPYC, Intel Xeon).", "rev-vdW-DF2 single point in our DFT code, with a search for lower electronic states (194 atoms): 135 s on 16 vCPUs (Intel Xeon 6975P-C).", "RPBE single point in our DFT code, with a search for lower electronic states (194 atoms): 327 s on 16 vCPUs (Intel Xeon).", "HSE06-D3(BJ) single point in our DFT code, with a search for lower electronic states (194 atoms): 25 s on one H100.", "rev-vdW-DF2 single points on 6 structures in our DFT code, with a search for lower electronic states (197 atoms): 1,041 s on 16 vCPUs (Intel Xeon).", "RPBE single points on 6 structures in our DFT code, with a search for lower electronic states (197 atoms): 521 s on 16 vCPUs (Intel Xeon).", "HSE06-D3(BJ) single points on 6 structures in our DFT code, with a search for lower electronic states (197 atoms): 121 s on one H100.", "r²SCAN+rVV10 force constants by finite differences in our DFT code, 7 runs (189 to 197 atoms): 659 to 2,022 s each on 16 vCPUs (AMD EPYC, AMD EPYC 9755, Intel Xeon).", "r²SCAN+rVV10 force constants by finite differences in our DFT code, 2 runs (3 to 8 atoms): 35 to 246 s each on 8 vCPUs (AMD EPYC, Intel Xeon)."]}